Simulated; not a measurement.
{"formula": "Cs2MgF4", "space_group": "I4/mmm", "property": "electric field gradients and quadrupole couplings", "method": {"name": "r²SCAN", "program": "dft", "known_error": "In our tests on 74 crystals, 83 quadrupole couplings of various elements lay typically 10% from the measured ones, and within 25% four times in five, though small ones can be far off."}, "notes": ["The gradients are for atoms at rest. Vzz is the tensor's principal value of largest size. A coupling is the size of eQVzz/h, for the isotope's tabulated quadrupole moment Q (Stone, IAEA, INDC(NDS)-0833, 2021). A site's number counts its element's sites in the structure's order.", "The remaining notes are on the crystal's structure and ground state.", "The gap of a halide in r²SCAN is typically 25 to 35% too narrow, by our tests."], "values": {"sites": {"Cs": {"Vzz_1e21_V_per_m2": 3.12, "asymmetry": 0.0, "isotope": "133Cs", "quadrupole_coupling_size_MHz": 0.258, "highest_NQR_line_MHz": 0.055}, "Mg": {"Vzz_1e21_V_per_m2": -1.72, "asymmetry": 0.0, "Vzz_axis": "along c (towards a neighbouring F)", "isotope": "25Mg", "quadrupole_coupling_size_MHz": 8.29, "highest_NQR_line_MHz": 2.49}, "F1": {"Vzz_1e21_V_per_m2": 5.11, "asymmetry": 0.07}, "F2": {"Vzz_1e21_V_per_m2": 3.02, "asymmetry": 0.0}}}, "structure": {"cell": {"a": 4.182, "c": 14.724}, "sites": [["Cs", "4e", 0, 0, 0.3498], ["Mg", "2a", 0, 0, 0], ["F", "4c", 0, 0.5, 0], ["F", "4e", 0, 0, 0.1338]], "relaxed_in": "r²SCAN", "starting_structure": "a calculated one, made by putting other elements into a structure from the Materials Project or the Crystallography Open Database and relaxing it with the learned potential PET-OMat"}, "ground_state": {"method": "r²SCAN", "program": "dft", "energy_above_hull_meV_per_atom": 3, "magnetic_order": "none"}, "run_times": {"this_property": ["r²SCAN single point with electric field gradients (7 atoms, 400 k-points): 7 s on 4 vCPUs (Intel Xeon)."]}}